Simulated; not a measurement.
{"formula": "SmPdPb", "space_group": "P-62m", "property": "orbital make-up of the electronic states", "method": {"name": "r²SCAN, with Löwdin's projections of the states", "program": "our DFT code", "known_error": "In our tests on 61 crystals, our DFT code and VASP agreed within 0.05 eV on a centre and 1 point on a share nine times in ten, but another choice of orbitals often changes a share by 10 to 60% of itself, and typically moves a centre by 0.1 eV, or by 0.3 for an early metal's d and 0.7 for a metal's p."}, "notes": ["Our DFT code projects the states on free atoms' orbitals, made orthogonal by Löwdin's method, and our own script averages over energy, so counts and shares are approximate.", "A shell's centre is the mean energy of the middle 80% of its filled states, over all its element's atoms, and its marks are the means around their 10% and 90% points. Its count includes its share of the bonds, so a formally empty shell has one too.", "Energies are from the Fermi level, and states are counted down to −12 eV, or −17 for Sm 5d, Pb 6s and Pb 6p. A shell may have gaps between its marks, so its centre is a mean and needn't be a level. Weight in a distant band can pull a mark far out, and the centre too.", "Densities of states are of both spins, and are converged to about 5%, except beside narrow peaks and in dips. Those at the Fermi level are averaged over about 0.1 eV, so beside a steep edge they take in its tail.", "The rest of the states lies in shells that aren't named, such as most elements' outer s, or in no orbital, as between the atoms. Most metals' empty p shells aren't projected on, so their neighbours' counts and shares take in part of that weight.", "The d shell of Sm is wide enough to take in part of the neighbours' states, so its weight in the filled states and at the Fermi level can be too high.", "These states are calculated without spin–orbit coupling, which would split Pb 6p.", "The remaining notes are on the crystal's structure and ground state.", "Sm is calculated as trivalent, with its 4f electrons held in the core, so their moment and levels are left out. Its PAW file is pslibrary's, regenerated with an added f projector that was set by agreement with VASP.", "The ground state's values with spin–orbit coupling are our DFT code's without it, plus the changes that VASP finds in r²SCAN, since our DFT code can't add it with our PAW files that hold 4f electrons in the core."], "caution": "The crystal's structure or ground state is in some doubt; see the notes after the results.", "values": {"filled_shells": {"Sm 5d": {"electrons_per_atom": 2.1, "centre_eV": -2.3, "lower_mark_eV": -6.2, "upper_mark_eV": -0.4}, "Pd 4d": {"electrons_per_atom": 9.3, "centre_eV": -3.35, "lower_mark_eV": -4.2, "upper_mark_eV": -2.3}, "Pb 6s": {"electrons_per_atom": 1.5, "centre_eV": -9.07, "lower_mark_eV": -10.2, "upper_mark_eV": -4.9}, "Pb 6p": {"electrons_per_atom": 2.8, "centre_eV": -2.59, "lower_mark_eV": -4.8, "upper_mark_eV": -0.6}}, "states_at_the_fermi_level_per_eV_per_atom": 0.39, "mean_states_per_eV_per_atom_in_ranges_from_the_fermi_level": {"−1.5 to 0 eV": 0.53, "−0.3 to 0 eV": 0.45, "0 to 0.3 eV": 0.32, "0 to 1.5 eV": 0.55}, "shares_at_the_fermi_level_percent": {"Sm 5d": 43, "Pb 6p": 28, "Pd 4d": 12, "Pb 6s": 3, "the rest": 15}, "states_at_the_fermi_level_per_eV_per_atom_of_its_element": {"Sm 5d": 0.5, "Pd 4d": 0.14, "Pb 6s": 0.032, "Pb 6p": 0.33}}, "structure": {"cell": {"a": 7.745, "c": 4.055}, "sites": [["Sm", "3f", 0.406, 0, 0], ["Pd", "1a", 0, 0, 0], ["Pd", "2d", "1/3", "2/3", 0.5], ["Pb", "3g", 0.7397, 0, 0.5]], "relaxed_in": "r²SCAN", "starting_structure": "a calculated one from the Materials Project"}, "ground_state": {"method": "r²SCAN", "program": "our DFT code", "energy_above_hull_meV_per_atom": 0, "magnetic_order_without_4f_moments": "none"}, "notes_on_the_results": {"notes": ["Within 1.5 eV of the Fermi level the density of states, per eV and atom and averaged over about 0.1 eV, is highest (0.79) at +0.90 eV. Within 1.5 eV of the Fermi level it is lowest (0.30) at +0.25 eV.", "The remaining notes are on the crystal's structure and ground state.", "Only estimates put some other structures of this formula higher, so one may still be lower. They rest partly on a stored DFT result in VASP's r²SCAN, shifted by a fit to the scale of our DFT code's r²SCAN, and partly on a structure that a learned potential relaxed, and DFT didn't."]}, "run_times": {"this_property": ["Our DFT code, r²SCAN single point with density of states (9 atoms, 324 k-points, 1,600-point k-mesh for the density of states): 32 s on 16 vCPUs (AMD EPYC)."]}}